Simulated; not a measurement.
{"formula": "CuPSe4", "space_group": "C2/c", "property": "band gap", "method": {"name": "HSE06, without phonons or spin–orbit coupling, but for the values that name the coupling", "program": "dft", "known_error": "In our tests on 80 compounds of Cu or Ag, HSE06 missed the measured gap by 0.35 eV on average, and was usually too narrow."}, "notes": ["HSE06's band edges were sought on its k-mesh, at points where the ground state's bands lie at or near their edges, and where its own levels pointed to a narrower gap. So a place that symmetry doesn't fix is usually taken from those bands, and is only rough.", "Coordinates of k are in the reciprocal axes of the conventional cell."], "structure": {"cell": {"a": 12.777, "b": 9, "c": 5.842, "beta": 105.59}, "sites": [["Cu", "4c", 0.25, 0.25, 0], ["P", "4e", 0, 0.7482, 0.25], ["Se", "8f", 0.0992, 0.3743, 0.0601], ["Se", "8f", 0.1354, 0.1288, 0.6717]], "relaxed_in": "r²SCAN+rVV10", "starting_structure": "a calculated one from the Alexandria database"}, "values": {"band_gap_eV": 1.28, "gap_type": "indirect", "valence_top_at": "near k = (0.61, 0, −0.4)", "conduction_bottom_at": "Γ", "least_direct_gap_eV": 1.35, "least_direct_gap_at": "near k = (0.04, 0, −0.19)", "band_gap_with_spin_orbit_eV": 1.26}, "ground_state": {"method": "r²SCAN+rVV10", "program": "dft", "energy_above_hull_meV_per_atom": 45, "band_gap_eV": 0.74, "magnetic_order": "none"}, "notes_on_the_results": {"notes": ["The gap with spin–orbit coupling is HSE06's, less the 0.02 eV that the coupling takes from the gap in r²SCAN on this structure.", "The remaining notes are on the crystal's structure and ground state.", "The crystal's relaxation began in space group P-1 with 12 atoms in the primitive cell, and ended within 0.03 Å of the higher symmetry of space group C2/c."]}, "run_times": {"this_property": ["HSE06 single point with band energies (12 atoms, 45 k-points, bands at 11 k-points): 42 s on 16 vCPUs (AMD EPYC).", "r²SCAN single point (12 atoms, 36 k-points): 13 s on 4 vCPUs (AMD EPYC).", "r²SCAN single point (12 atoms, 140 k-points): 13 s on 16 vCPUs (AMD EPYC).", "r²SCAN single point with band energies, 3 runs (12 atoms, 72 k-points): from 10 s (bands at 15 k-points) to 19 s (bands at 197 k-points) on 16 vCPUs (AMD EPYC), summing to 43 s.", "r²SCAN+SOC single point with band energies (12 atoms, 45 k-points, with a search for the band edges over many further k-points): 24 s on 16 vCPUs (AMD EPYC).", "Together these used 33 vCPU-minutes.", "Of these, the runs added for a study of the band edges with spin–orbit coupling (methods run: r²SCAN, r²SCAN+SOC) used 22 vCPU-minutes.", "A calculation may also rest on runs that weren't added for it."]}}